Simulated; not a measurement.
{"formula": "Sr3In3Al2", "space_group": "C2/m", "property": "electric field gradients and quadrupole couplings", "method": {"name": "r²SCAN", "program": "dft", "known_error": "In our tests on 74 crystals, 83 quadrupole couplings of various elements lay typically 10% from the measured ones, and within 25% four times in five, though small ones can be far off."}, "notes": ["The gradients are for atoms at rest. Vzz is the tensor's principal value of largest size. A coupling is the size of eQVzz/h, for the isotope's tabulated quadrupole moment Q (Stone, IAEA, INDC(NDS)-0833, 2021). A site's number counts its element's sites in the structure's order.", "Spin–orbit coupling is left out, which can move the gradients at and beside In. In our tests it moved some heavy elements' by next to nothing, and Bi's in Bi₂Se₃ by over half."], "caution": "Some of these results are doubtful; see the notes after them.", "values": {"sites": {"Sr1": {"Vzz_1e21_V_per_m2": 1.15, "asymmetry": 0.71, "isotope": "87Sr", "quadrupole_coupling_size_MHz": 8.5, "highest_NQR_line_MHz": 1.36}, "Sr2": {"Vzz_1e21_V_per_m2": -0.5, "asymmetry": 0.22, "isotope": "87Sr", "quadrupole_coupling_size_MHz": 3.72, "highest_NQR_line_MHz": 0.617}, "In1": {"Vzz_1e21_V_per_m2": 6.8, "asymmetry": 0.41, "isotope": "115In", "quadrupole_coupling_size_MHz": 127, "highest_NQR_line_MHz": 20.9}, "In2": {"Vzz_1e21_V_per_m2": 5.36, "asymmetry": 0.6, "isotope": "115In", "quadrupole_coupling_size_MHz": 100, "highest_NQR_line_MHz": 16.2}, "Al": {"Vzz_1e21_V_per_m2": 0.45, "asymmetry": 0.58, "Vzz_axis": "at 79° to its shortest bond (to Al)", "isotope": "27Al", "quadrupole_coupling_size_MHz": 1.6, "highest_NQR_line_MHz": 0.452}}}, "structure": {"cell": {"a": 19.21, "b": 4.301, "c": 5.981, "beta": 98.71}, "sites": [["Sr", "2a", 0, 0, 0], ["Sr", "4i", 0.1502, 0, 0.571], ["In", "2d", 0, 0.5, 0.5], ["In", "4i", 0.36, 0, 0.9318], ["Al", "4i", 0.2362, 0, 0.1334]], "relaxed_in": "r²SCAN", "starting_structure": "a calculated one from the Alexandria database"}, "ground_state": {"method": "r²SCAN", "program": "dft", "energy_above_hull_meV_per_atom": 107, "magnetic_order": "none"}, "notes_on_the_results": {"notes": ["At Al, a coarser mesh of k-points changes the gradient by 10%.", "By Löwdin's projections, Al's p orbital along the axis of Vzz holds 0.72 electrons, and the two across it 0.74 each on average. These counts move charge from anions to cations, so they compare only between sites with like neighbours, and to about 0.03 electron. In our tests an imbalance of under 0.2 electron followed the gradient poorly.", "At Sr1, Sr2, In1 and In2, a coarser mesh of k-points may change the gradient by up to a quarter, or by 0.04 × 10²¹ V/m² where it is small.", "The remaining notes are on the crystal's structure and ground state.", "Another structure of this formula, one from Alexandria in space group Cmcm, lies 107 meV per atom below the crystal."]}, "run_times": {"this_property": ["r²SCAN single point with electric field gradients, 2 runs (8 atoms): 30 s (900 k-points) and 36 s (1,875 k-points) on 16 vCPUs (Intel Xeon).", "r²SCAN single point (8 atoms, 384 k-points): 13 s on 16 vCPUs (Intel Xeon).", "Together these used 21 vCPU-minutes."]}}